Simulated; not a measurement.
{"formula": "Sc6Ge2Te3Se", "space_group": "C2/m", "property": "orbital make-up of the electronic states", "method": {"name": "r²SCAN, with Löwdin's projections of the states", "program": "our DFT code", "known_error": "In our tests on 61 crystals, our DFT code and VASP agreed within 0.05 eV on a centre and 1 point on a share nine times in ten, but another choice of orbitals often changes a share by 10 to 60% of itself, and typically moves a centre by 0.1 eV, or by 0.3 for an early metal's d and 0.7 for a metal's p."}, "notes": ["Our DFT code projects the states on free atoms' orbitals, made orthogonal by Löwdin's method, and our own script averages over energy, so counts and shares are approximate.", "A shell's centre is the mean energy of the middle 80% of its filled states, over all its element's atoms, and its marks are the means around their 10% and 90% points. Its count includes its share of the bonds, so a formally empty shell has one too.", "Energies are from the Fermi level, and states are counted down to −17 eV. A shell may have gaps between its marks, so its centre is a mean and needn't be a level. Weight in a distant band can pull a mark far out, and the centre too.", "Densities of states are of both spins, and are converged to about 5%, except beside narrow peaks and in dips. Those at the Fermi level are averaged over about 0.1 eV, so beside a steep edge they take in its tail.", "The rest of the states lies in shells that aren't named, such as most elements' outer s, or in no orbital, as between the atoms. Most metals' empty p shells aren't projected on, so their neighbours' counts and shares take in part of that weight.", "The d shell of Sc is wide enough to take in part of the neighbours' states, so its weight in the filled states and at the Fermi level can be too high.", "These states are calculated without spin–orbit coupling, which would split Se 4p and Te 5p."], "values": {"filled_shells": {"Sc 3d": {"electrons_per_atom": 1.8, "centre_eV": -2.69, "lower_mark_eV": -7.1, "upper_mark_eV": -0.4}, "Ge 4s": {"electrons_per_atom": 1.4, "centre_eV": -8.67, "lower_mark_eV": -9.2, "upper_mark_eV": -7.2}, "Ge 4p": {"electrons_per_atom": 3.5, "centre_eV": -2.18, "lower_mark_eV": -4.2, "upper_mark_eV": -1.4}, "Te 5s": {"electrons_per_atom": 1.7, "centre_eV": -12.39, "lower_mark_eV": -12.9, "upper_mark_eV": -11.3}, "Te 5p": {"electrons_per_atom": 4.7, "centre_eV": -3.99, "lower_mark_eV": -5.5, "upper_mark_eV": -2.4}, "Se 4p": {"electrons_per_atom": 4.8, "centre_eV": -4.99, "lower_mark_eV": -5.9, "upper_mark_eV": -3.6}}, "states_at_the_fermi_level_per_eV_per_atom": 0.4, "mean_states_per_eV_per_atom_in_ranges_from_the_fermi_level": {"−1.5 to 0 eV": 0.24, "−0.3 to 0 eV": 0.32, "0 to 0.3 eV": 0.42, "0 to 1.5 eV": 0.92}, "shares_at_the_fermi_level_percent": {"Sc 3d": 86, "Te 5p": 4, "Ge 4p": 3, "Se 4p": 1, "the rest": 6}, "states_at_the_fermi_level_per_eV_per_atom_of_its_element": {"Sc 3d": 0.69, "Ge 4s": 0.003, "Ge 4p": 0.07, "Te 5s": 0.002, "Te 5p": 0.066, "Se 4p": 0.041}}, "structure": {"cell": {"a": 17.662, "b": 4.001, "c": 8.126, "beta": 104.37}, "sites": [["Sc", "4i", 0.164, 0, 0.6085], ["Sc", "4i", 0.1742, 0, 0.0645], ["Sc", "4i", 0.4883, 0, 0.2594], ["Ge", "4i", 0.333, 0, 0.1672], ["Te", "2a", 0, 0, 0], ["Te", "4i", 0.3363, 0, 0.6654], ["Se", "2c", 0, 0, 0.5]], "relaxed_in": "r²SCAN", "starting_structure": "a calculated one from the Alexandria database"}, "ground_state": {"method": "r²SCAN", "program": "our DFT code", "energy_above_hull_meV_per_atom": 8, "magnetic_order": "none"}, "notes_on_the_results": {"notes": ["Within 1.5 eV of the Fermi level the density of states, per eV and atom and averaged over about 0.1 eV, is highest (2.09) at the upper end of that range. Within 1.5 eV of the Fermi level it is lowest (0.11) at −0.75 eV."]}, "run_times": {"this_property": ["Our DFT code, r²SCAN single point with density of states (12 atoms, 405 k-points, 2,601-point k-mesh for the density of states): 2.2 min on 16 vCPUs (AMD EPYC)."]}}